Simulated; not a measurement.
{"formula": "SrRhAs2", "space_group": "Imm2", "property": "electric field gradients and quadrupole couplings", "method": {"name": "r²SCAN", "program": "dft", "known_error": "In our tests on 74 crystals, 83 quadrupole couplings of various elements lay typically 10% from the measured ones, and within 25% four times in five, though small ones can be far off."}, "notes": ["The gradients are for atoms at rest. Vzz is the tensor's principal value of largest size. A coupling is the size of eQVzz/h, for the isotope's tabulated quadrupole moment Q (Stone, IAEA, INDC(NDS)-0833, 2021). A site's number counts its element's sites in the structure's order."], "caution": "Some of these results are doubtful; see the notes after them.", "structure": {"cell": {"a": 4.028, "b": 21.406, "c": 4.13}, "sites": [["Sr", "4d", 0, 0.1139, 0], ["Rh", "4d", 0, 0.2506, 0.5011], ["As", "2a", 0, 0, 0.4873], ["As", "2b", 0, 0.5, 0.6006], ["As", "4d", 0, 0.3137, 1.0007]], "relaxed_in": "r²SCAN", "starting_structure": "a calculated one from the Alexandria database"}, "values": {"sites": {"Sr": {"Vzz_1e21_V_per_m2": -2.62, "asymmetry": 0.08, "isotope": "87Sr", "quadrupole_coupling_size_MHz": 19.4, "highest_NQR_line_MHz": 3.22}, "Rh": {"Vzz_1e21_V_per_m2": 1.01, "asymmetry": 0.01}, "As1": {"Vzz_1e21_V_per_m2": -33.8, "asymmetry": 0.43, "Vzz_axis": "along b", "isotope": "75As", "quadrupole_coupling_size_MHz": 254, "highest_NQR_line_MHz": 131}, "As2": {"Vzz_1e21_V_per_m2": -34.5, "asymmetry": 0.13, "Vzz_axis": "along b", "isotope": "75As", "quadrupole_coupling_size_MHz": 260, "highest_NQR_line_MHz": 130}, "As3": {"Vzz_1e21_V_per_m2": -4.97, "asymmetry": 0.13, "Vzz_axis": "along b", "isotope": "75As", "quadrupole_coupling_size_MHz": 37.4, "highest_NQR_line_MHz": 18.7}}}, "ground_state": {"method": "r²SCAN", "program": "dft", "energy_above_hull_meV_per_atom": 45, "magnetic_order": "none"}, "notes_on_the_results": {"notes": ["By Löwdin's projections, As1's p orbital along the axis of Vzz holds 1.51 electrons, and the two across it 0.99 each on average; As2's p orbital along the axis of Vzz holds 1.50 electrons, and the two across it 0.98 each on average; As3's p orbital along the axis of Vzz holds 1.22 electrons, and the two across it 1.18 each on average. These counts move charge from anions to cations, so they compare only between sites with like neighbours, and to about 0.03 electron. In our tests such counts followed large changes of a gradient, but not always those of about 10%.", "At Sr and Rh, a coarser mesh of k-points may change the gradient by up to a quarter, or by 0.04 × 10²¹ V/m² where it is small.", "The remaining notes are on the crystal's structure and ground state.", "Another structure of this formula, one from Alexandria in space group Cmcm, lies 6 meV per atom below the crystal."]}, "run_times": {"this_property": ["r²SCAN single point with electric field gradients, 2 runs (8 atoms): 24 s (1,024 k-points) and 55 s (2,240 k-points) on 16 vCPUs (Intel Xeon).", "r²SCAN single point (8 atoms, 560 k-points): 65 s on 4 vCPUs (Intel Xeon).", "Together these used 25 vCPU-minutes."]}}